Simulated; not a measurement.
{"title": "Selective deposition: the packing of a layer of hexyne [3-hexyne] on bare Pt(111)", "series": [{"series": "Selective deposition: a layer of hexyne [3-hexyne] on each surface", "what_changes": "the surface"}, {"series": "Selective deposition: a layer of each inhibitor on bare Pt(111)", "what_changes": "the inhibitor"}], "layer": "a layer of C₆H₉ from hexyne, held by C–Pt bonds", "equation": "hexyne → C₆H₉* + ½ H₂", "notation": "A star marks what is bound to the surface.", "method": {"slab": "The slab was cut from the bulk crystal, with 4 atomic layers. The lowest 2 are held at the bulk's places. Its pattern was then repeated in a wider cell. For this record DFT relaxed all but the 50 held atoms of the slab's 100 (Pt₁₀₀), in a periodic cell of 13.88 by 13.88 Å at 120° (1.67 nm²) that is 25 Å high.", "dft": "Plane-wave PAW DFT, with a cutoff of 570 eV (around which the plane waves fade out), a 2×2 mesh of k-points shifted from Γ by 0.5 and 0.5 of a step, Gaussian smearing of 0.2 eV and a dipole correction. Each gas is one molecule in a box, at the same cutoff. Structures were converged on r²SCAN+rVV10's own forces, nearly always to 0.04 eV/Å, and to 0.1 unless a doubt says otherwise, by our optimiser, in which a learned potential only chooses the next point. Each energy is then a single point with a search for lower electronic states, magnetic ones included. The values in optB88-vdW, rev-vdW-DF2 and RPBE are such single points on r²SCAN+rVV10's structures, and not those methods' own minima or saddles. RPBE has no dispersion term, so can put a state that dispersion binds, as it does a large adsorbed molecule, far too high.", "form": "Its form is the product of a first reaction on the clean face: scission of one of its C–H bonds. Our rule on r²SCAN+rVV10's rates picked it as the likeliest to last, of the forms that were calculated. The hydrogen that it leaves on the face is taken to go as H₂, with no barrier calculated. The fragment may well go on to lose more, which this layer leaves out.", "search": "Molecules were added one at a time, from 597 starts in all, which the potential PET-MAD (PET-MAD-S 1.6, learned from r²SCAN without spin), with D3(BJ) added, relaxed and ranked. The molecules could change their sites, and evenly spaced starts were tried too. The best were also annealed from 450 K with a second learned potential. At each listed coverage DFT took a few steps from the best few of each search, and relaxed the lowest. A lower packing may exist."}, "known_errors": ["This method's transition states missed our check against measurements: r²SCAN+rVV10 put 18 of 19, mostly of small molecules on silicon and metals, lower against the gas than experiments do, and was off by 0.38 eV on average (76% of their mean size, or 3.7 decades in a rate at 250 °C), and rev-vdW-DF2 by 0.30 eV (59%). A second check judged r²SCAN+rVV10's mean errors by pass marks that we fixed beforehand. Its measurements are mostly of small molecules, and its desorptions mostly of weakly bound ones, near 200 K. The 55 free-energy barriers to desorption from metals were 22% off, mostly too high, which passes, but is no better than guessing one value for all (rev-vdW-DF2 was 30% off, mostly too low, and misses). Without Au and Ag r²SCAN+rVV10's error is 32%, which would miss. The 31 on bare oxides and graphite were 18% off, which passes (rev-vdW-DF2 was 29% off, and misses). The 20 prefactors of desorption were 1.5 decades off, mostly too high, which only just passes, but is no better than guessing one value for all. The 16 free-energy barriers to a first reaction on metals were 26% off, mostly too low, which misses (rev-vdW-DF2 was 26% off, mostly too low, and misses). The 14 free-energy barriers to a layer's decomposition on metals were 51% off, mostly too high, which misses, and is no better than guessing one value for all (rev-vdW-DF2 was 50% off, and misses). The worst was four times too high, in a perfect layer that left its fragments no free site, and 3 more layers gave no value. The 10 chances that a precursor reacts at a collision were 4.2 decades off, too high in 8, which misses, and is no better than guessing one value for all (rev-vdW-DF2 was 4.0 decades off, too high in 8, and misses). About half of those references are our estimates from the dose that saturates a face, whereas the calculation is for its best site. The 12 chances that H₂ or CH₄ reacts at a collision with a metal were 1.6 decades off, too high in 12, which passes (rev-vdW-DF2 was 1.0 decades off, too high in 10, and passes). The 43 full layers' densities were 27% off, which misses. On metals the outcome was right for 42 of 43 molecules that react on heating, and 18 of 27 that leave whole, which misses. Another 5 of its slowest cases hadn't ended. No rate was checked for a precursor of Mo, Ru or Hf, on a native oxide, or for any precursor on a layer.", "Of 30 random early layers that were searched again, twice as hard and from another seed, 28 (nine on conductors) were compared in r²SCAN+rVV10, as the other two had since been given another form. The full layer's count changed in 10 (36%), by one molecule in seven and by two in three, so its density is rough. At the same coverage the mean energy of adding moved by 0.05 eV on average (4% of its mean size), either way. The first molecule's moved by over 0.1 eV in five, and by 0.69 eV (32%) at most.", "Every molecule takes one form, that of the first on the clean face, and counts only if it lies about as close to the face as that. Later reactions, such as further bonds to the face or cross-links, are left out, as are the barriers to adding each molecule. The cell holds a whole number of molecules, so the density comes in steps of 0.60 per nm². A real layer has disorder and gaps that so small a cell can't show.", "Energies are electronic ones, extrapolated to no smearing, with no zero-point, thermal or entropy terms and no spin–orbit coupling. They hold for this slab and coverage, and the slab's size wasn't varied for this case.", "These are calculated steps on ideal slabs, and no forecast of whether or where a film grows, even where the methods agree. A rule that we built on such steps called 22 of 50 published cases of selective deposition rightly (44%), where always saying “no selectivity” gets 25."], "coverages": {"about": "An energy of adding is the equation's, for each molecule that was added since the row before, and is negative where that is favourable. Heights are those of each molecule's top atom above the clean face's four highest heavy atoms. The hidden share and the widest opening (a circle's diameter) are of the molecules' van der Waals spheres, seen from straight above. The spacing is the mean distance to the nearest molecule's foot. Charges are Bader's, for each molecule's largest fragment. All but the energies are r²SCAN+rVV10's.", "in_order": [{"molecules": 0, "per_nm2": 0.0, "dipole_e_Å": 0.0, "work_function_eV": 5.81}, {"molecules": 1, "per_nm2": 0.6, "energy_of_adding_eV": {"r²SCAN+rVV10": -2.93, "rev-vdW-DF2": -2.52, "optB88-vdW": -2.41, "RPBE": -0.88}, "bonds_to_the_face": {"C–Pt": {"for_each_molecule": 5.0, "mean_Å": 2.09}}, "heights_Å": [4.6], "spacing_Å": 13.9, "hidden_share": 0.21, "widest_opening_Å": 9.1, "charge_e": 0.02, "dipole_e_Å": 0.7, "work_function_eV": 5.06}, {"molecules": 2, "per_nm2": 1.2, "bonds_to_the_face": {"C–Pt": {"for_each_molecule": 5.0, "mean_Å": 2.09}}, "heights_Å": [4.6, 4.6], "spacing_Å": 6.9, "hidden_share": 0.42, "widest_opening_Å": 6.1, "charge_e": -0.04, "dipole_e_Å": 1.21, "work_function_eV": 4.51}, {"molecules": 3, "per_nm2": 1.8, "bonds_to_the_face": {"C–Pt": {"for_each_molecule": 5.0, "mean_Å": 2.09}}, "heights_Å": [4.6, 4.6, 4.6], "spacing_Å": 7.5, "hidden_share": 0.64, "widest_opening_Å": 3.4, "charge_e": -0.08, "dipole_e_Å": 1.61, "work_function_eV": 4.08}, {"molecules": 4, "per_nm2": 2.4, "bonds_to_the_face": {"C–Pt": {"for_each_molecule": 5.0, "mean_Å": 2.09}}, "heights_Å": [4.2, 4.5, 4.8, 4.9], "spacing_Å": 5.6, "hidden_share": 0.8, "widest_opening_Å": 3.3, "charge_e": -0.14, "dipole_e_Å": 1.88, "work_function_eV": 3.79}, {"molecules": 5, "per_nm2": 3.0, "is": "the full layer", "bonds_to_the_face": {"C–Pt": {"for_each_molecule": 5.0, "mean_Å": 2.1}}, "heights_Å": [4.2, 4.7, 4.8, 4.9, 4.9], "spacing_Å": 4.6, "hidden_share": 0.93, "widest_opening_Å": 1.5, "charge_e": -0.19, "dipole_e_Å": 2.1, "work_function_eV": 3.57}, {"molecules": 6, "per_nm2": 3.6, "is": "one more than the full layer", "bonds_to_the_face": {"C–Pt": {"for_each_molecule": 4.7, "mean_Å": 2.11}}, "heights_Å": [5.0, 5.0, 5.0, 5.1, 5.2, 5.2], "spacing_Å": 3.6, "hidden_share": 0.98, "widest_opening_Å": 0.9, "charge_e": -0.2, "dipole_e_Å": 2.33, "work_function_eV": 3.32}]}, "full_layer": {"criterion": "By our own criterion the layer is full once further molecules would each gain over 2.0 eV less than the first, on average. That is, roughly and within bounds of our own, how much more weakly a molecule could bind and still be taken up and stay at 200 °C.", "molecules": 5, "per_nm2": 3.0, "count_by_each_method_among_the_listed_coverages": {"r²SCAN+rVV10": 5, "rev-vdW-DF2": 5, "optB88-vdW": 5, "RPBE": 4}}, "values": [{"quantity": "the energy of adding the first molecule", "eV": {"r²SCAN+rVV10": -2.93, "rev-vdW-DF2": -2.52, "optB88-vdW": -2.41, "RPBE": -0.88}, "agreement": "The slab's 3 methods with dispersion agree on the sign, and span 0.52 eV, or 18% of r²SCAN+rVV10's value. RPBE, without dispersion, has the same sign as r²SCAN+rVV10."}, {"quantity": "the mean energy of adding a molecule, up to the full layer", "eV": {"r²SCAN+rVV10": -2.34, "rev-vdW-DF2": -1.93, "optB88-vdW": -1.84, "RPBE": 0.09}, "agreement": "The slab's 3 methods with dispersion agree on the sign, and span 0.50 eV, or 21% of r²SCAN+rVV10's value. RPBE, without dispersion, has the opposite sign to r²SCAN+rVV10."}], "notes": ["On a 3×3 mesh of k-points, r²SCAN+rVV10 moves the first molecule's energy by +0.03 eV (1%).", "On a 3×3 mesh of k-points, r²SCAN+rVV10 moves the full layer's mean energy by -0.03 eV (1%)."], "structure": {"about": "The full layer as r²SCAN+rVV10 relaxed it, in Å, without the hydrogens on carbon. The vacuum lies along +z.", "cell_in_the_plane": [[13.88, 0.0], [-6.94, 12.02]], "molecules": ["C 6.06 6.18 16.91; C 6.94 5.76 15.72; C 6.13 5.33 14.52; C 5.51 4.08 14.47; C 5.51 2.99 15.51; C 6.05 1.69 14.95", "C 5.30 11.73 16.72; C 4.37 12.21 15.61; C 4.32 11.25 14.45; C 3.58 10.07 14.45; C 2.67 9.60 15.53; C 1.27 9.31 15.00", "C -0.74 6.81 16.89; C -1.51 7.31 15.67; C -1.39 6.38 14.49; C -2.08 5.16 14.43; C -3.03 4.65 15.47; C -4.05 3.67 14.91", "C -2.49 10.84 16.58; C -3.58 11.64 15.86; C -3.88 10.99 14.55; C -4.69 9.87 14.43; C -5.53 9.21 15.48; C -6.95 9.02 14.98", "C 0.00 2.83 16.04; C 1.31 2.14 15.67; C 2.05 2.70 14.48; C 2.65 3.95 14.46; C 2.69 4.94 15.57; C 2.79 6.38 15.08"], "atoms_of_the_face_that_they_are_bonded_to": "Pt -0.07 6.53 12.98; Pt 1.21 4.10 12.91; Pt 2.68 6.53 13.03; Pt 2.69 1.65 12.89; Pt 4.08 4.08 13.00; Pt 5.49 6.47 12.97; Pt -2.79 11.29 12.91; Pt 5.57 1.57 12.95; Pt 6.91 4.05 12.86; Pt 9.61 3.97 12.88; Pt -2.89 6.49 12.90; Pt 1.27 8.89 12.97; Pt 2.71 11.30 12.89; Pt -1.51 4.03 12.87; Pt 4.09 8.85 12.93; Pt 5.56 11.31 12.89; Pt 6.84 8.83 12.93; Pt -5.61 11.27 13.02; Pt -4.23 8.81 12.80"}, "run_times": ["search for a layer's packing with the learned potential PET-MAD and D3(BJ), 7 runs (115 to 205 atoms): 511 to 1,112 s each on 32 vCPUs (AMD EPYC).", "r²SCAN+rVV10 relaxation, with the learned potential PET-MAD choosing the steps, 3 runs (100 to 160 atoms): 79 to 350 s each on 16 vCPUs (AMD EPYC, Intel Xeon).", "r²SCAN+rVV10 single point, with a search for lower electronic states, 9 runs (100 to 190 atoms): 1,229 to 5,773 s each on 16 vCPUs (AMD EPYC, Intel Xeon).", "anneals by molecular dynamics, and relaxations with a learned potential, and not DFT, 6 runs (115 to 190 atoms): 125 to 192 s each on one shared H100.", "r²SCAN+rVV10 start of a relaxation, with the learned potential PET-MAD choosing the steps, 30 runs (115 to 190 atoms): 205 to 2,099 s each on 16 vCPUs (AMD EPYC, Intel Xeon).", "r²SCAN+rVV10 relaxation of a molecule in the DFT code, with the learned potential PET-MAD choosing the steps, 2 runs (2 to 16 atoms): 24 to 26 s each on 8 vCPUs (AMD EPYC).", "r²SCAN+rVV10 single point of a molecule in the DFT code, with a search for lower electronic states, 2 runs (2 to 16 atoms): 29 to 31 s each on 8 vCPUs (AMD EPYC).", "search for a layer's weakest molecule with the learned potential PET-MAD and D3(BJ) (175 atoms): 68 s on 16 vCPUs (AMD EPYC).", "rev-vdW-DF2 single point, with a search for lower electronic states, 8 runs (100 to 190 atoms): 644 to 2,400 s each on 16 vCPUs (AMD EPYC, Intel Xeon).", "optB88-vdW single point, with a search for lower electronic states, 8 runs (100 to 190 atoms): 795 to 3,099 s each on 16 vCPUs (AMD EPYC, Intel Xeon).", "RPBE single point, with a search for lower electronic states, 8 runs (100 to 190 atoms): 589 to 3,491 s each on 16 vCPUs (AMD EPYC, Intel Xeon).", "rev-vdW-DF2 single point of a molecule in the DFT code, with a search for lower electronic states, 2 runs (2 to 16 atoms): 18 to 58 s each on 8 vCPUs (AMD EPYC, Intel Xeon).", "optB88-vdW single point of a molecule in the DFT code, with a search for lower electronic states, 2 runs (2 to 16 atoms): 18 to 59 s each on 8 vCPUs (AMD EPYC, Intel Xeon).", "RPBE single point of a molecule in the DFT code, with a search for lower electronic states, 2 runs (2 to 16 atoms): 11 to 31 s each on 8 vCPUs (AMD EPYC, Intel Xeon).", "r²SCAN+rVV10 single point, with a search for lower electronic states, 3 runs (100 to 175 atoms): 1,211 to 4,026 s each on 32 vCPUs (AMD EPYC, Intel Xeon)."]}